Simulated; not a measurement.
{"formula": "NbCrP", "space_group": "Pnma", "property": "electric field gradients and quadrupole couplings", "method": {"name": "r²SCAN", "program": "dft", "known_error": "In our tests on 74 crystals, none a known magnet or with a U, 83 quadrupole couplings lay typically 10% from the measured ones, but small ones can be far off, and in four salts with nearly degenerate d orbitals Fe's Mössbauer splittings were mostly 1.6 to 3 times too large."}, "notes": ["The gradients are for atoms at rest. Vzz is the tensor's principal value of largest size. A coupling is the size of eQVzz/h, for the isotope's tabulated quadrupole moment Q (Stone, IAEA, INDC(NDS)-0833, 2021).", "The gradients are those of the magnetic state, whose order, uneven filling of the orbitals or slight distortion can give a site a gradient or an asymmetry that the structure's symmetry forbids. Where it makes a site's atoms differ, the largest is given. An NQR line leaves out the hyperfine field of that order, which would split it.", "The remaining notes are on the crystal's structure and ground state.", "r²SCAN can give a metal moments that are too large, or that the real one lacks, and can choose the wrong order."], "caution": "Some of these results are doubtful; see the notes after them.", "values": {"sites": {"Nb": {"Vzz_1e21_V_per_m2": -3.29, "asymmetry": 0.61, "Vzz_axis": "at 84° to its shortest bond (to P)", "isotope": "93Nb", "quadrupole_coupling_size_MHz": 25.5, "highest_NQR_line_MHz": 4.11}, "Cr": {"Vzz_1e21_V_per_m2": 1.7, "asymmetry": 0.17, "isotope": "53Cr", "quadrupole_coupling_size_MHz": 6.16, "highest_NQR_line_MHz": 3.09}, "P": {"Vzz_1e21_V_per_m2": 1.67, "asymmetry": 0.48}}}, "structure": {"cell": {"a": 6.272, "b": 3.529, "c": 7.395}, "sites": [["Nb", "4c", 0.0303, 0.25, 0.1733], ["Cr", "4c", 0.1429, 0.25, 0.5619], ["P", "4c", 0.2692, 0.25, 0.8703]], "relaxed_in": "r²SCAN", "starting_structure": "a calculated one from the Materials Project"}, "ground_state": {"method": "r²SCAN", "program": "dft", "energy_above_hull_meV_per_atom": 0, "magnetic_order": "ferromagnetic"}, "notes_on_the_results": {"notes": ["By Löwdin's projections, Nb's d orbitals hold 4.44 electrons, and dxy + dx²−y² − (dxz + dyz)/2 − dz² is −0.07, with z along the axis of Vzz. These counts move charge from anions to cations, so they compare only between sites with like neighbours, and to about 0.03 electron. A positive imbalance makes Vzz more positive, but uneven p orbitals, which aren't counted, often outweigh it.", "At Cr and P, a coarser mesh of k-points may change the gradient by up to a quarter, or by 0.04 × 10²¹ V/m² where it is small."]}, "run_times": {"this_property": ["r²SCAN single point with electric field gradients, 2 runs (12 atoms, spin-polarised): 17 s (540 k-points) and 34 s (1,092 k-points) on 16 vCPUs (AMD EPYC).", "r²SCAN single point (12 atoms, 540 k-points, spin-polarised): 29 s on 16 vCPUs (AMD EPYC).", "Together these used 21 vCPU-minutes."]}}